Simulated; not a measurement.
{"formula": "La2O3", "space_group": "P-3m1", "property": "a dopant's or impurity's charge states, levels and formation energy", "of": {"defect": "Al on La's site"}, "series": ["Guests on La's site in La2O3 (P-3m1)", "Al on La's site in different crystals"], "results": {"r²SCAN": {"method": {"name": "r²SCAN supercell at one k-point, searched from several starting structures in PBEsol, with more supplied afterwards, corrected for its size, and set against HSE06's band edges, with the energies of the states that are stable or nearly so from a larger supercell of 120 atoms", "program": "VASP 6.6.1 for the supercells and the alignment of the band edges, and our DFT code for the host's permittivities, gap in HSE06 and competing phases, with our own scripts for the search, the relaxations and the size correction", "known_error": "As it's run here, against 16 measured levels of s and p elements on a site (12 in Si or Ge), this method was 0.09 eV off on average, or 7% of the gap (34% at worst), where guessing mid-gap is 31% off. That passed our mark. It gave no value for 2 more. The tests of the method as it's run here weren't blind: the calculation, and our rules for which values count, were refined after results on those cases had been seen, though nothing was fitted to them. Formation energies were checked only for 8 interstitial 3d metals in Si, and were 0.43 eV (16%) from measured ones on average, and mostly too low.", "formation_energies": "They are VASP's, all lowered by 0.06 eV, which is our DFT code's difference from it on single points at a charge of 0, each with its own elements. That is because VASP's PAW files here are lighter."}, "values": {"host_band_gap_in_HSE06_eV": 5.28, "stable_charges": [2, 0, -1], "further_charges_may_be_stable": true, "transition_levels": [{"charges": "+2/0", "above_valence_band_eV": 0.97, "below_conduction_band_eV": 4.32}, {"charges": "0/-1", "above_valence_band_eV": 4.74, "below_conduction_band_eV": 0.55}], "formation_energy_with_fermi_level_at_valence_band_top_eV": {"+2": -0.3, "0": 1.63, "-1": 6.36}, "formation_energy_with_fermi_level_in_mid_gap_eV": 1.63, "growth_for_these_energies": {"favours_the_defect": "most", "chemical_potentials_from_elements_at_0_K_eV": {"Al": -7.22, "La": -7.53}, "in_equilibrium_with": ["solid LaAlO₃ from the Materials Project"]}, "unpaired_electrons": {"+2": 0, "0": 0, "-1": 1}}, "bader_charges": {"method": "Bader's partition of r²SCAN's density in our DFT code, on VASP's structures and spins, in units of e. They are usually much smaller than formal charges.", "by_the_cell's_charge": {"+2": {"guest": 2.56, "atom_that_it_replaces": 2.09, "nearest_neighbours": [{"element": "O", "count": 4, "mean_charge": -1.38, "in_the_perfect_crystal": -1.37}]}, "0": {"guest": 2.56, "atom_that_it_replaces": 2.09, "nearest_neighbours": [{"element": "O", "count": 4, "mean_charge": -1.54, "in_the_perfect_crystal": -1.37}]}, "−1": {"guest": 2.55, "atom_that_it_replaces": 2.09, "nearest_neighbours": [{"element": "O", "count": 4, "mean_charge": -1.55, "in_the_perfect_crystal": -1.37}]}}}, "second_code": {"method": "Our DFT code repeated the stable states in r²SCAN as single points on VASP's structures and spins, with its own PAW files and its own energies of the elements. It then searched each for a lower electronic state, with the spin free and the atoms held. The structures, the band edges, any change in a larger supercell and any hydrogen-like estimate are taken from the first calculation, so those aren't checked.", "levels_above_valence_band": {"(+2/0)": {"VASP_eV": 0.97, "dft_eV": 0.99, "difference_as_percent_of_the_gap": 0.5}, "(0/−1)": {"VASP_eV": 4.74, "dft_eV": 4.73, "difference_as_percent_of_the_gap": -0.1}}, "formation_energy_from_the_elements_in_mid_gap": {"VASP_eV": 1.99, "dft_eV": 1.94, "difference_as_percent": -2.8}, "search_by_charge": {"+2": "It found no state more than 0.05 eV lower.", "0": "It found no state more than 0.05 eV lower.", "−1": "It found no state more than 0.05 eV lower."}}, "g0w0": {"method": "Our DFT code ran G₀W₀ from r²SCAN, without spin–orbit coupling, on the host's own cell, with a k-mesh of 5×5×4, and on the defect's closed shells, with the supercell's 60 sites and one k-point. A closed shell's quasiparticle gives the level with the atoms held, and our own code corrects that for the cell's size, taking its charge as a point. VASP's energy of the relaxation that follows is added where an electron leaves, and subtracted where one arrives. A level that takes several electrons at once is the mean of its steps. These levels weren't converged in the cell's size or checked against measurements, and a d or f level can depend strongly on the functional from which G₀W₀ starts.", "host's_gap_eV": 5.56, "levels": {"(+2/0)": {"r²SCAN's_level_as_percent_of_HSE06's_gap": 18, "no_value_in_G₀W₀": "Some of the charge went to a band."}}}}, "HSE06": {"method": {"name": "HSE06 supercell at one k-point, with the atoms relaxed from where r²SCAN left them after a search in PBEsol, and from the structures that were supplied afterwards, and corrected for its size, with r²SCAN's changes of energy in a larger supercell of 120 atoms", "program": "Our DFT code, after the semilocal runs in VASP 6.6.1, with our own scripts for the search, the relaxations and the size correction", "known_error": "As it's run here, against 18 measured levels of s and p elements on a site (13 in Si or Ge), this method was 0.08 eV off on average, or 9% of the gap (36% at worst), and mostly too high, where guessing mid-gap is 32% off. That passed our mark. The tests of the method as it's run here weren't blind: the calculation, and our rules for which values count, were refined after results on those cases had been seen, though nothing was fitted to them."}, "values": {"host_band_gap_eV": 5.23, "stable_charges": [2, 0, -1, -2], "further_charges_may_be_stable": true, "transition_levels": [{"charges": "+2/0", "above_valence_band_eV": 1.08, "below_conduction_band_eV": 4.15}, {"charges": "0/-1", "above_valence_band_eV": 4.81, "below_conduction_band_eV": 0.43}, {"charges": "-1/-2", "above_valence_band_eV": 4.91, "below_conduction_band_eV": 0.33}]}}, "DD-RSH-CAM": {"method": {"name": "DD-RSH-CAM supercell at one k-point, with the atoms relaxed from where r²SCAN left them after a search in PBEsol, and from the structures that were supplied afterwards, and corrected for its size, with r²SCAN's changes of energy in a larger supercell of 120 atoms", "program": "Our DFT code, after the semilocal runs in VASP 6.6.1, with our own scripts for the search, the relaxations and the size correction", "known_error": "As it's run here, against 16 measured levels of s and p elements on a site (13 in Si or Ge), this method was 0.10 eV off on average, or 10% of the gap (42% at worst), and mostly too high, where guessing mid-gap is 31% off. That passed our mark. It gave no value for 2 more. The tests of the method as it's run here weren't blind: the calculation, and our rules for which values count, were refined after results on those cases had been seen, though nothing was fitted to them."}, "values": {"host_band_gap_eV": 6.23, "stable_charges": [2, 0, -1, -2], "further_charges_may_be_stable": true, "transition_levels": [{"charges": "+2/0", "above_valence_band_eV": 1.85, "below_conduction_band_eV": 4.39}, {"charges": "0/-1", "above_valence_band_eV": 5.51, "below_conduction_band_eV": 0.72}, {"charges": "-1/-2", "above_valence_band_eV": 5.57, "below_conduction_band_eV": 0.66}]}}}, "formation_energy_from_the_elements_in_mid_gap": {"about": "The guest comes from its element at 0 K, and any atom that it replaces returns to its own, so no compound limits their chemical potentials. The Fermi level is in the middle of HSE06's gap, and each method has its own lowest charge there. The elements have r²SCAN's structures and magnetic orders in each method, but for weak moments and moves worth under 0.05 eV, and any change that r²SCAN found in a larger supercell is added in each, unless the notes on HSE06 say otherwise. Unless it's noted otherwise, the r²SCAN and rev-vdW-DF2 values are VASP's, shifted by our DFT code's difference from it on single points in r²SCAN. The HSE06 value comes from the same code and supercells as its levels, with no dispersion forces. The rev-vdW-DF2 value comes from single points in VASP on r²SCAN's structures and spins, at each charge within 0.5 eV of the lowest in r²SCAN. HSE06's and rev-vdW-DF2's formation energies haven't been checked against measurements. HSE06's value rests on elemental La, and a hybrid is poorly suited to a metal with partly filled d bands.", "r²SCAN": {"program": "VASP, shifted towards our DFT code", "charge": 0, "energy_eV": 1.94}, "HSE06": {"program": "our DFT code", "charge": 0, "energy_eV": 1.9, "by_charge_with_fermi_level_at_valence_band_top_eV": {"+2": -0.26, "0": 1.9, "−1": 6.71, "−2": 11.62}}, "rev-vdW-DF2": {"program": "VASP, shifted towards our DFT code", "charge": 0, "energy_eV": 1.99}, "agreement": {"on_the_sign": "they agree", "spread_eV": 0.09, "spread_as_percent_of_the_mean_size": 5}}, "explaining_quantities": {"about": "These are for the first supercell, and the charges that came out stable, except those whose energy is only an estimate. Each functional relaxes from the last one's structure, and stops once it's predicted to gain under 8 meV more (16 in r²SCAN, after its first step), so distances may be a few hundredths of an Å off its own minimum, or still the last one's. One k-point can split bonds that should be equal, by as much as 6% for a soft centre in a narrow gap, and so a splitting of that size doesn't show a real distortion. A guest's move off its site may be false too. Orbitals are Kohn–Sham ones at the supercell's one k-point, which misses the band edges, and count from that functional's own valence-band top with no correction for the cell's charge, so they aren't transition levels. The nearest atoms needn't all be bonded.", "host_band_edges_on_r²SCAN's_structure_with_the_mean_potentials_aligned": {"r²SCAN": {"valence_band_top_eV": 0.0, "conduction_band_bottom_eV": 4.24}, "HSE06": {"valence_band_top_eV": -0.69, "conduction_band_bottom_eV": 4.59}}, "host_static_permittivity_in_r²SCAN_principal_values": [26.0, 26.0, 26.7], "r²SCAN": {"moments_and_shares": "within VASP's atomic spheres", "nearest_atoms_of_the_replaced_atom_Å": {"O": [2.37, 2.37, 2.37, 2.45, 2.73, 2.73, 2.73]}, "by_charge": {"+2": {"nearest_atoms_Å": {"O": [1.76, 1.77, 1.78, 1.88, 2.88, 3.28], "La": [3.32]}, "guest_off_its_site_Å": 0.62, "largest_move_of_a_host_atom_Å": 1.65, "the_cell's_moment_μB": 0, "highest_filled_orbital": {"eV": 0.03, "percent_on_the_guest": 0}, "lowest_empty_orbital": {"eV": 3.55, "percent_on_the_guest": 2}}, "0": {"nearest_atoms_Å": {"O": [1.79, 1.79, 1.79, 1.81], "La": [3.32, 3.32, 3.32]}, "guest_off_its_site_Å": 0.86, "largest_move_of_a_host_atom_Å": 0.51, "the_cell's_moment_μB": 0, "highest_filled_orbital": {"eV": 0.05, "percent_on_the_guest": 0}, "lowest_empty_orbital": {"eV": 4.3, "percent_on_the_guest": 0}}, "-1": {"nearest_atoms_Å": {"O": [1.78, 1.79, 1.79, 1.81], "La": [3.3, 3.32, 3.33]}, "guest_off_its_site_Å": 0.85, "largest_move_of_a_host_atom_Å": 0.54, "the_cell's_moment_μB": 1, "moment_on_the_guest_μB": 0.0, "highest_filled_orbital": {"eV": 3.52, "percent_on_the_guest": 0}, "lowest_empty_orbital": {"eV": 4.25, "percent_on_the_guest": 0}}}}, "HSE06": {"moments_and_shares": "Hirshfeld's and Voronoi's, in our DFT code", "nearest_atoms_of_the_replaced_atom_Å": {"O": [2.36, 2.36, 2.36, 2.44, 2.73, 2.73, 2.73]}, "by_charge": {"+3": {"is_settled": false, "nearest_atoms_Å": {"O": [1.77, 1.78, 1.78, 1.87, 2.85, 3.33], "La": [3.32]}, "guest_off_its_site_Å": 0.6, "largest_move_of_a_host_atom_Å": 1.61, "the_cell's_moment_μB": 1, "moment_on_the_guest_μB": 0.0, "highest_filled_orbital": {"eV": -0.02, "percent_on_the_guest": 0}, "lowest_empty_orbital": {"eV": 1.72, "percent_on_the_guest": 0}}, "+2": {"nearest_atoms_Å": {"O": [1.76, 1.78, 1.78, 1.88, 2.87, 3.31], "La": [3.3]}, "guest_off_its_site_Å": 0.62, "largest_move_of_a_host_atom_Å": 1.64, "the_cell's_moment_μB": 0, "highest_filled_orbital": {"eV": 0.0, "percent_on_the_guest": 0}, "lowest_empty_orbital": {"eV": 5.1, "percent_on_the_guest": 4}}, "0": {"nearest_atoms_Å": {"O": [1.79, 1.79, 1.79, 1.81], "La": [3.31, 3.3, 3.31]}, "guest_off_its_site_Å": 0.85, "largest_move_of_a_host_atom_Å": 0.5, "the_cell's_moment_μB": 0, "highest_filled_orbital": {"eV": 0.04, "percent_on_the_guest": 0}, "lowest_empty_orbital": {"eV": 5.36, "percent_on_the_guest": 1}}, "-1": {"nearest_atoms_Å": {"O": [1.79, 1.79, 1.79, 1.81], "La": [3.29, 3.3, 3.32]}, "guest_off_its_site_Å": 0.85, "largest_move_of_a_host_atom_Å": 0.53, "the_cell's_moment_μB": 1, "moment_on_the_guest_μB": 0.01, "highest_filled_orbital": {"eV": 4.04, "percent_on_the_guest": 0}, "lowest_empty_orbital": {"eV": 5.29, "percent_on_the_guest": 1}}, "-2": {"nearest_atoms_Å": {"O": [1.78, 1.78, 1.79, 1.81], "La": [3.27, 3.28, 3.32]}, "guest_off_its_site_Å": 0.88, "largest_move_of_a_host_atom_Å": 0.54, "the_cell's_moment_μB": 0, "highest_filled_orbital": {"eV": 4.16, "percent_on_the_guest": 0}, "lowest_empty_orbital": {"eV": 5.44, "percent_on_the_guest": 0}}}}, "DD-RSH-CAM": {"moments_and_shares": "Hirshfeld's and Voronoi's, in our DFT code", "nearest_atoms_of_the_replaced_atom_Å": {"O": [2.36, 2.36, 2.36, 2.44, 2.73, 2.73, 2.73]}, "by_charge": {"+3": {"is_settled": false, "nearest_atoms_Å": {"O": [1.76, 1.77, 1.77, 1.86, 2.83], "La": [3.3, 3.32]}, "guest_off_its_site_Å": 0.62, "largest_move_of_a_host_atom_Å": 1.61, "the_cell's_moment_μB": 1, "moment_on_the_guest_μB": 0.0, "highest_filled_orbital": {"eV": -0.02, "percent_on_the_guest": 0}, "lowest_empty_orbital": {"eV": 3.59, "percent_on_the_guest": 0}}, "+2": {"nearest_atoms_Å": {"O": [1.75, 1.77, 1.77, 1.86, 2.84], "La": [3.29, 3.32]}, "guest_off_its_site_Å": 0.63, "largest_move_of_a_host_atom_Å": 1.63, "the_cell's_moment_μB": 0, "highest_filled_orbital": {"eV": 0.0, "percent_on_the_guest": 0}, "lowest_empty_orbital": {"eV": 6.33, "percent_on_the_guest": 2}}, "0": {"nearest_atoms_Å": {"O": [1.78, 1.78, 1.78, 1.8], "La": [3.28, 3.28, 3.28]}, "guest_off_its_site_Å": 0.87, "largest_move_of_a_host_atom_Å": 0.51, "the_cell's_moment_μB": 0, "highest_filled_orbital": {"eV": 0.02, "percent_on_the_guest": 0}, "lowest_empty_orbital": {"eV": 6.41, "percent_on_the_guest": 1}}, "-1": {"nearest_atoms_Å": {"O": [1.77, 1.78, 1.78, 1.79], "La": [3.27, 3.27, 3.29]}, "guest_off_its_site_Å": 0.87, "largest_move_of_a_host_atom_Å": 0.54, "the_cell's_moment_μB": 1, "moment_on_the_guest_μB": 0.01, "highest_filled_orbital": {"eV": 4.4, "percent_on_the_guest": 0}, "lowest_empty_orbital": {"eV": 6.31, "percent_on_the_guest": 1}}, "-2": {"nearest_atoms_Å": {"O": [1.77, 1.77, 1.78, 1.79], "La": [3.25, 3.26, 3.31]}, "guest_off_its_site_Å": 0.89, "largest_move_of_a_host_atom_Å": 0.56, "the_cell's_moment_μB": 0, "highest_filled_orbital": {"eV": 4.47, "percent_on_the_guest": 0}, "lowest_empty_orbital": {"eV": 6.48, "percent_on_the_guest": 0}}}}}, "structure": {"host": {"relaxed_in": "r²SCAN", "relaxed_by": "our DFT code", "cell": {"a": 3.935, "c": 6.127}, "sites": [["La", "2d", "1/3", "2/3", 0.2462], ["O", "1a", 0, 0, 0], ["O", "2d", "1/3", "2/3", 0.6461]], "starting_structure": "a calculated one from the Materials Project"}, "defect_in_r²SCAN": {"supercell_vectors_Å": [[7.871, 0.0, -6.127], [-3.935, 6.816, -6.127], [3.935, 6.816, 6.127]], "the_16_nearest_atoms_from_the_guest_by_charge_Å": {"+2": [["O", 1.5, -0.92, 0.06], ["O", -0.13, 1.76, -0.16], ["O", -0.45, -0.14, 1.71], ["O", -1.1, -1.11, -1.05], ["O", -0.37, -2.1, -1.94], ["O", 2.14, 1.1, -2.22], ["La", 1.63, -1.17, 2.65], ["La", -0.26, 2.16, 2.56], ["La", 3.61, 0.04, -0.48], ["O", -2.58, 1.39, -2.18], ["La", 1.69, -3.35, -0.54], ["La", 1.73, 3.36, -0.56], ["La", -2.28, -1.13, 2.88], ["La", -2.2, 3.32, -0.58], ["O", 3.6, -0.01, 2.01], ["La", 1.79, -0.96, -3.59]], "0": [["O", 0.02, 1.77, -0.24], ["O", 1.52, -0.9, -0.24], ["O", -1.54, -0.87, -0.24], ["O", 0.0, 0.0, 1.81], ["La", 1.96, -1.18, 2.4], ["La", 0.04, 2.29, 2.4], ["La", -2.01, -1.1, 2.4], ["O", -0.08, -2.58, -2.5], ["O", -2.2, 1.37, -2.5], ["O", 2.29, 1.23, -2.5], ["La", 3.8, 0.01, -0.83], ["La", -1.91, 3.29, -0.83], ["La", -1.89, -3.3, -0.83], ["La", 1.89, -3.31, -0.87], ["La", 1.92, 3.29, -0.87], ["La", -3.82, 0.02, -0.87]], "-1": [["O", 0.02, 1.77, -0.25], ["O", 1.53, -0.9, -0.22], ["O", -1.55, -0.86, -0.25], ["O", -0.01, 0.04, 1.81], ["La", -2.0, -1.08, 2.39], ["La", 1.96, -1.14, 2.42], ["La", 0.05, 2.37, 2.33], ["O", -0.03, -2.58, -2.46], ["O", 2.24, 1.18, -2.51], ["O", -2.19, 1.42, -2.48], ["La", 3.8, 0.04, -0.82], ["La", 1.89, -3.29, -0.85], ["La", -1.88, -3.31, -0.85], ["La", -1.87, 3.34, -0.77], ["La", -3.81, 0.06, -0.87], ["La", 1.87, 3.36, -0.82]]}}}, "notes": {"on all the methods": ["Charges from +4 to −2 were calculated, in a supercell of 60 atoms whose images lie 10.0 Å apart. There, at one mean-value k-point, away from Γ, VASP relaxed 107 defect structures with PBEsol, and then, with r²SCAN, the best at each charge that the defect held. A relaxation stops, often at its first step in the second functional, once it is predicted to gain under 4 meV more in the first or 8 meV in the second (16 after its first step), and that gain is counted. One that runs out of steps may have up to 50 meV left. The size correction (after Kumagai and Oba) uses a static permittivity of 26 to 27 by axis. Of the structures in PBEsol, 64 began from random distortions, at charges of +3, +2, +1, 0, −1 and −2, and 18 of these came to no usable end. Where PBEsol left other forms near the best there, the lowest few were relaxed in r²SCAN too. Last, eleven in PBEsol began from the best structure of a nearby charge. That stage, with its finds carried to nearby charges, lowered the first supercell's own state by 0.12 eV at −2. After all that, one more structure was supplied, since other runs of ours suggested a lower state or a further stable charge. At −2 there was one from a separate search of ours for the same defect, in r²SCAN and HSE06, whose moves of the atoms were copied from a wider supercell. That one was relaxed in r²SCAN in the first supercell and, if it was sound there, in the larger one, which decides. At −2 it gave no clearly lower state that is counted in r²SCAN.", "Much of the conduction-band bottom lies on La, whose 4f levels r²SCAN misplaces, so the defect's levels are less sure than usual.", "An electron that might trap itself beside it wasn't sought.", "This Al has no valence electron left to give once the defect's charge is 0, so at +2 the further holes are on the host's atoms.", "Only the nearest neighbours are listed, so longer bonds may be left out.", "Every value leaves out spin–orbit coupling, which in r²SCAN hardly changes the host's gap.", "The host was relaxed with its symmetry kept. On a coarser k-mesh that both codes took, VASP's gap with the supercell's PAW files differs from our DFT code's in HSE06 by +0.012 eV (+0.2%), and in DD-RSH-CAM by +0.013 eV (+0.2%).", "DD-RSH-CAM's share of exact exchange comes from the electronic permittivity in r²SCAN, and wasn't made self-consistent. Fitted to the screening in the random-phase approximation on r²SCAN's bands, its inverse range is 1.44 Å⁻¹.", "The search can still miss a lower structure. In 91 settled defects of a random sample, twelve further random starting structures at each charge that they held lowered the least energy at some Fermi level by over 0.1 eV in 11, in r²SCAN's first supercell. The median of those falls was 0.4 eV (17% of the gap), and the largest 1.9 eV. Counting unstable charges too, 27 of 424 states fell by over 0.1 eV. This record's values include no such further random structures.", "At a charge of −2, the stage with random starts replaced the search's earlier state, for a gain of under 0.5 eV. That earlier state didn't go on to any larger supercell or hybrid, where it could be the lower. ", "To scale any error here, 0.1 eV is 1.9% of this crystal's gap in HSE06. The tests and other runs of ours that the methods' notes cite mostly used earlier builds of the programs."], "on r²SCAN": ["Aligned by the mean electrostatic potential, HSE06's valence-band top lies 0.69 eV below r²SCAN's, and its conduction-band bottom 0.35 eV above r²SCAN's, whose gap is 4.24 eV with the supercell's settings. Unless it is said below, a deep level stays put while those edges move, so its depth changes by that edge's shift.", "With r²SCAN, VASP also relaxed the states that are stable or nearly so in a larger supercell, of 120 atoms whose images lie 13.6 Å apart, and corrected them likewise. That changed their energies by +0.02 eV at +3, +0.05 eV at +2, +0.11 eV at +1, +0.13 eV at +1 with the hole trapped, +0.09 eV at +1 with the hole trapped in another way, +0.09 eV at 0, +0.03 eV at −1 and +0.10 eV at −2. The results include those changes, while the structures and the relaxation that follows a capture are the first cell's. Any other charge takes the change of the nearest one that was repeated without a trapped carrier. Counting from the valence-band top, the first cell alone gave (+2/0) at 0.95 eV; (0/−1) at 4.79 eV.", "The level (+2/0) takes more than one electron at once, but there the charge +1 lies 0.07 eV higher with its hole self-trapped (and its self-interaction taken out), so near that a negative U isn't shown.", "At a charge of 0, it has 4 O at 1.79 to 1.81 Å, where La had 7 O at 2.37 to 2.73 Å (of which 3 O are now 3.60 Å away), and lies 0.9 Å off the site. At a charge of −1, with one unpaired electron and 56% of the atoms' spin on four La, it has 4 O at 1.78 to 1.81 Å, where La had 7 O at 2.37 to 2.73 Å (of which 3 O are now 3.57 to 3.60 Å away), and lies 0.9 Å off the site. At a charge of +2, it has 5 O at 1.76 to 2.88 Å, where La had 7 O at 2.37 to 2.73 Å (of which 2 O are now 3.28 to 3.65 Å away), and lies 0.6 Å off the site, and one O atom has moved 1.6 Å off its site, and two O have formed a bond of 1.52 Å.", "At a charge of −2 it or the atoms near it can rearrange, but the best such structure that was found misses being stable by 0.28 eV where it comes nearest: it has 3 O at 1.92 Å, where La had 7 O at 2.37 to 2.73 Å (of which 4 O are now 3.11 to 3.42 Å away), and one O atom has moved 0.9 Å away from the defect's site.", "The following capture's numbers are only for information, and aren't settled, since one of its two states is never stable. At a charge of +1 the defect can capture an electron from the conduction-band bottom, which frees 4.39 eV. The atoms then move, by 3.3 amu^½ Å in mass-weighted distance, and give 0.98 eV to phonons, so the emission peaks at 3.41 eV. Of that relaxation, 0.35 eV is the correction for the cell's size, mostly for the ions' polarisation beyond it. The motion and its forces are only those within the cell. By the forces that set off that motion, the phonons' mean energy is 42 meV, and so the Huang–Rhys factor is 23. That makes the band 0.48 eV wide at half its height in the cold, and 0.58 eV at 300 K. The two states' parabolas cross 3.0 eV up, which is the classical barrier to capture without light. Any error in HSE06's gap passes into these energies. This capture is at the level (+1/0), 0.89 eV above the valence-band top and 4.39 eV below the conduction-band bottom. That isn't among the levels above, since the state at a charge of +1 misses being stable by 0.07 eV where it comes nearest. In that state the hole traps itself. 75% of its orbital is on one O, with 7% on one La nearby. The O's 5 bonds to La, of 2.40 to 2.90 Å, change by between −0.04 and +0.18 Å.", "With the Fermi level at the valence-band top, the formation energy is 0.73 eV at a charge of +1. By these runs that charge is never stable.", "O₂ is taken as no richer than at 1000 K and 1 bar, and all else is at 0 K. With the Fermi level less than 0.15 eV above the valence-band top its energy is below zero, so it would form until it had pushed the Fermi level back.", "By this method, but for the move of the valence-band top to HSE06's, the last hole at a charge of +2 is bound hardly more deeply, if at all, than one that traps itself in the perfect crystal, which gains 0.55 eV with its self-interaction avoided. So it may belong or pass to the host, and that charge may not be stable. HSE06 often makes so wide a gap too narrow, by a few tenths of an eV or, in the widest, by over 2 eV, so levels may lie further from one edge or both than is given, and one just inside the true gap may be missed. The edges' error also passes into the formation energies of charged states, and of those with a shallow or localised carrier.", "At a charge of +2, some of the holes are in a bond between the host's own O atoms. In r²SCAN the lowest such bond that we found in the perfect crystal, calculated likewise, has its own level (+2/0) 0.62 eV above the valence-band top. To move two of the defect's holes into one far away would cost 0.69 eV at +2.", "The chemical potentials rest on energies at 0 K in r²SCAN, by our DFT code, of the elements, the host and any competing phases, each relaxed within its symmetry and searched for lower magnetic states in small cells. Those phases were picked from lists of known and predicted crystals by earlier calculations and learned potentials' estimates, so one may have been missed. Unmeasured cells that seem to be only the host with a little of the guest weren't counted.", "The formation energy depends only on the difference between the two chemical potentials, and other pairs may give the same.", "Between the charges +2 and 0 this Al's Bader charge changes by only 0.01 e, so the carriers that make that difference probably lie mostly on the host's atoms.", "Between the charges 0 and −1 this Al's Bader charge changes by only 0.01 e, so the carriers that make that difference probably lie mostly on the host's atoms."], "on HSE06": ["Our DFT code then relaxed the perfect cell and eight of the defect's structures in HSE06, on the same lattice. The perfect cell's atoms moved by up to 0.01 Å, which gained 0.02 eV, and the defect's structures were given the same moves beforehand. The valence-band top and the gap of 5.23 eV are HSE06's by our DFT code for the crystal's own cell, whose atoms were relaxed likewise, but on a k-mesh and with its symmetry kept. That narrowed the gap by 0.05 eV.", "At a charge of +3 the last holes include some on the host's atoms, up to 3.5 Å from the guest. Their level of 0.50 eV is hardly deeper, if at all, than that of a hole in the perfect crystal, which we estimate at 0.43 eV. So that charge isn't counted. Whether a charge more positive than +2 is stable isn't known.", "At each structure's end our DFT code searched for a lower electronic state, with the net spin free. The atoms were held in that search, so it can miss a state that is lower only once they have moved. For the states that count it found none more than 0.03 eV lower.", "Last, this hybrid relaxed the defect straight from each supplied structure. At −2 that gave the state that counts, whose gain on relaxing is from there.", "With r²SCAN, VASP also relaxed the states that are stable or nearly so in a larger supercell, of 120 atoms whose images lie 13.6 Å apart, and corrected them likewise. That changed their energies by +0.02 eV at +3, +0.05 eV at +2, +0.09 eV at +1, +0.09 eV at 0, +0.03 eV at −1 and +0.10 eV at −2. HSE06 wasn't run in that cell, and its energies at those charges are given the same changes. Any other charge takes the change of the nearest one that was repeated without a trapped carrier. Where its own hole is spread and not trapped, that state takes the change of the one without it. But the hybrid's state takes +0.02 eV at −2 instead, which is r²SCAN's change for another of its structures or spins.", "As the Fermi level rises through the gap, the defect's charge seems to go from +3 to +2, then 0, then −1, then −2. (+3/+2) isn't settled, and came out 0.50 eV above the valence-band top and 4.74 eV below the conduction-band bottom. (+2/0) lies 1.08 eV above the valence-band top and 4.15 eV below the conduction-band bottom. It takes more than one electron at once (negative U), and there the charge +1 lies 0.42 eV higher. (0/−1) lies 4.81 eV above the valence-band top and 0.43 eV below the conduction-band bottom. (−1/−2) lies 4.91 eV above the valence-band top and 0.33 eV below the conduction-band bottom.", "Counting from the valence-band top, the study from r²SCAN's energies, in HSE06's gap of 5.28 eV on r²SCAN's structure, has (+2/0) at 0.97 eV; (0/−1) at 4.74 eV.", "At a charge of 0, it has 4 O at 1.80 Å, where La had 7 O at 2.36 to 2.73 Å (of which 3 O are now 3.63 Å away), and lies 0.9 Å off the site. At a charge of −1, with one unpaired electron and 72% of the atoms' spin on six La, it has 4 O at 1.79 Å, where La had 7 O at 2.36 to 2.73 Å (of which 3 O are now 3.59 to 3.63 Å away), and lies 0.9 Å off the site. At a charge of +2, it has 5 O at 1.76 to 2.87 Å, where La had 7 O at 2.36 to 2.73 Å (of which 2 O are now 3.31 to 3.69 Å away), and lies 0.6 Å off the site, and one O atom has moved 1.6 Å off its site, and two O have formed a bond of 1.49 Å. At a charge of −2, it has 4 O at 1.78 to 1.81 Å, where La had 7 O at 2.36 to 2.73 Å (of which 3 O are now 3.57 to 3.65 Å away), and lies 0.9 Å off the site. At a charge of +3, with one unpaired electron and 83% of the atoms' spin on one O, it has 5 O at 1.77 to 2.85 Å, where La had 7 O at 2.36 to 2.73 Å (of which 2 O are now 3.33 to 3.52 Å away), and lies 0.6 Å off the site, and one O atom has moved 1.6 Å off its site, and two O have formed a bond of 1.48 Å.", "The defect's own relaxation in HSE06 gained 0.39 eV at +3, 0.05 eV at +2, 0.02 eV at +1, 0.02 eV at 0, 0.02 eV at −1 and 0.71 eV at −2.", "The following capture's numbers are only for information, and aren't settled, since one of its two states isn't counted as stable. At a charge of +2 the defect can capture an electron from the conduction-band bottom, which frees 3.73 eV. The atoms then move, by 8.2 amu^½ Å in mass-weighted distance, and give 3.64 eV to phonons, so the emission peaks at 0.09 eV. Of that relaxation, 0.33 eV is the correction for the cell's size, mostly for the ions' polarisation beyond it. The motion and its forces are only those within the cell. By the forces that set off that motion, the phonons' mean energy is 43 meV, and so the Huang–Rhys factor is 84. That makes the band 0.94 eV wide at half its height in the cold, and 1.13 eV at 300 K. The two states' parabolas cross 0.00 eV up, which is the classical barrier to capture without light. Any error in HSE06's gap passes into these energies. This capture is at the level (+2/+1), 1.50 eV above the valence-band top and 3.73 eV below the conduction-band bottom. That isn't among the levels above, since the state at a charge of +1 misses being stable by 0.42 eV where it comes nearest. In that state, with one unpaired electron and 82% of the atoms' spin on one O, it has 4 O at 1.80 Å, where La had 7 O at 2.36 to 2.73 Å (of which 3 O are now 3.44 to 3.63 Å away), and lies 0.8 Å off the site.", "The charge −1 is stable by only 0.05 eV, which is within this method's error, so it may not be stable at all. In the study in r²SCAN, but for the move of the valence-band top to HSE06's, the last hole at a charge of +2 is bound hardly more deeply, if at all, than one that traps itself in the perfect crystal, which gains 0.55 eV with its self-interaction avoided. So it may belong or pass to the host, and that charge may not be stable. HSE06 often makes so wide a gap too narrow, by a few tenths of an eV or, in the widest, by over 2 eV, so levels may lie further from one edge or both than is given, and one just inside the true gap may be missed.", "The search can miss holes that are trapped on separate anions, and the hybrid was given a further start for them only where its notes say so, on one choice of atoms. So a state with several holes may lie lower than any here, by some tenths of an eV or more, which would move or add levels on the valence band's side.", "At a charge of +2, some of the holes are in a bond between the host's own O atoms. In HSE06 the lowest such bond that we found in the perfect crystal, calculated likewise, has its own level (+2/0) 0.79 eV above the valence-band top. To move two of the defect's holes into one far away would cost 0.59 eV at +2.", "This Al has its usual valence at a charge of 0, so at −2 the last electrons may be trapped on the host's atoms beside it."], "on DD-RSH-CAM": ["Our DFT code then relaxed the perfect cell and eight of the defect's structures in DD-RSH-CAM, on the same lattice. The perfect cell's atoms moved by up to 0.01 Å, which gained 0.05 eV, and the defect's structures were given the same moves beforehand. The valence-band top and the gap of 6.23 eV are DD-RSH-CAM's by our DFT code for the crystal's own cell, whose atoms were relaxed likewise, but on a k-mesh and with its symmetry kept. That narrowed the gap by 0.07 eV. DD-RSH-CAM's share of exact exchange falls from 100% at short range to 22% at long range, which is the inverse of the crystal's electronic permittivity, and is half way between at 0.3 Å.", "At a charge of +3 the last holes include some on the host's atoms, up to 3.5 Å from the guest. Their level of 1.49 eV is hardly deeper, if at all, than that of a hole in the perfect crystal, which we estimate at 1.43 eV. So that charge isn't counted. Whether a charge more positive than +2 is stable isn't known.", "At each structure's end our DFT code searched for a lower electronic state, with the net spin free. The atoms were held in that search, so it can miss a state that is lower only once they have moved. For the states that count it found none more than 0.03 eV lower.", "Last, this hybrid relaxed the defect straight from each supplied structure. At −2 that gave the state that counts, whose gain on relaxing is from there.", "With r²SCAN, VASP also relaxed the states that are stable or nearly so in a larger supercell, of 120 atoms whose images lie 13.6 Å apart, and corrected them likewise. That changed their energies by +0.02 eV at +3, +0.05 eV at +2, +0.09 eV at +1, +0.09 eV at 0, +0.03 eV at −1 and +0.10 eV at −2. DD-RSH-CAM wasn't run in that cell, and its energies at those charges are given the same changes. Any other charge takes the change of the nearest one that was repeated without a trapped carrier. Where its own hole is spread and not trapped, that state takes the change of the one without it. But the hybrid's state takes +0.02 eV at −2 instead, which is r²SCAN's change for another of its structures or spins.", "As the Fermi level rises through the gap, the defect's charge seems to go from +3 to +2, then 0, then −1, then −2. (+3/+2) isn't settled, and came out 1.49 eV above the valence-band top and 4.74 eV below the conduction-band bottom. (+2/0) lies 1.85 eV above the valence-band top and 4.39 eV below the conduction-band bottom. It takes more than one electron at once (negative U), and there the charge +1 lies 0.20 eV higher. (0/−1) lies 5.51 eV above the valence-band top and 0.72 eV below the conduction-band bottom. (−1/−2) lies 5.57 eV above the valence-band top and 0.66 eV below the conduction-band bottom.", "Counting from the valence-band top, the study from r²SCAN's energies, in HSE06's gap of 5.3 eV, has (+2/0) at 0.97 eV; (0/−1) at 4.74 eV. That puts (+2/0) 4.32 eV and (0/−1) 0.55 eV below HSE06's conduction-band bottom.", "At a charge of 0, it has 4 O at 1.79 Å, where La had 7 O at 2.36 to 2.73 Å (of which 3 O are now 3.64 Å away), and lies 0.9 Å off the site. At a charge of −1, with one unpaired electron and 71% of the atoms' spin on six La, it has 4 O at 1.78 Å, where La had 7 O at 2.36 to 2.73 Å (of which 3 O are now 3.61 to 3.65 Å away), and lies 0.9 Å off the site. At a charge of +2, it has 5 O at 1.75 to 2.84 Å, where La had 7 O at 2.36 to 2.73 Å (of which 2 O are now 3.34 to 3.71 Å away), and lies 0.6 Å off the site, and one O atom has moved 1.6 Å off its site, and two O have formed a bond of 1.46 Å. At a charge of −2, it has 4 O at 1.77 to 1.79 Å, where La had 7 O at 2.36 to 2.73 Å (of which 3 O are now 3.59 to 3.67 Å away), and lies 0.9 Å off the site. At a charge of +3, with one unpaired electron and 88% of the atoms' spin on one O, it has 5 O at 1.76 to 2.83 Å, where La had 7 O at 2.36 to 2.73 Å (of which 2 O are now 3.35 to 3.54 Å away), and lies 0.6 Å off the site, and one O atom has moved 1.6 Å off its site, and two O have formed a bond of 1.46 Å.", "The defect's own relaxation in DD-RSH-CAM gained 0.52 eV at +3, 0.11 eV at +2, 0.06 eV at +1, 0.04 eV at 0, 0.04 eV at −1 and 0.75 eV at −2.", "The following capture's numbers are only for information, and aren't settled, since one of its two states isn't counted as stable. At a charge of +2 the defect can capture an electron from the conduction-band bottom, which frees 4.19 eV. Its luminescence isn't settled, since a carrier has a wide orbital, which in so small a cell gains too much by exchange with itself, so these numbers are only for information. The atoms then move, by 8.8 amu^½ Å in mass-weighted distance, and give 4.00 eV to phonons, so the emission peaks at 0.19 eV. Of that relaxation, 0.30 eV is the correction for the cell's size, mostly for the ions' polarisation beyond it. The motion and its forces are only those within the cell. By the forces that set off that motion, the phonons' mean energy is 20 meV, and so the Huang–Rhys factor is 203. That makes the band 0.66 eV wide at half its height in the cold, and 1.10 eV at 300 K. The two states' parabolas cross 0.00 eV up, which is the classical barrier to capture without light. Any error in DD-RSH-CAM's gap passes into these energies. This capture is at the level (+2/+1), 2.04 eV above the valence-band top and 4.19 eV below the conduction-band bottom. That isn't among the levels above, since the state at a charge of +1 misses being stable by 0.20 eV where it comes nearest. In that state, with one unpaired electron and 88% of the atoms' spin on one O, it has 4 O at 1.79 Å, where La had 7 O at 2.36 to 2.73 Å (of which 3 O are now 3.44 to 3.67 Å away), and lies 0.8 Å off the site.", "The charge −1 is stable by only 0.03 eV, which is within this method's error, so it may not be stable at all. In the study in r²SCAN, but for the move of the valence-band top to HSE06's, the last hole at a charge of +2 is bound hardly more deeply, if at all, than one that traps itself in the perfect crystal, which gains 0.55 eV with its self-interaction avoided. So it may belong or pass to the host, and that charge may not be stable. In our tests on oxides of Zn, Cd or main-group metals, DD-RSH-CAM's gap was usually wider than the measured one, in nine of them by 0.7 eV on average. So this gap may be too wide, and levels may lie nearer one edge or both than is given.", "The search can miss holes that are trapped on separate anions, and the hybrid was given a further start for them only where its notes say so, on one choice of atoms. So a state with several holes may lie lower than any here, by some tenths of an eV or more, which would move or add levels on the valence band's side.", "At a charge of +2, some of the holes are in a bond between the host's own O atoms. In DD-RSH-CAM the lowest such bond that we found in the perfect crystal, calculated likewise, has its own level (+2/0) 1.58 eV above the valence-band top. To move two of the defect's holes into one far away would cost 0.53 eV at +2.", "This Al has its usual valence at a charge of 0, so at −2 the last electrons may be trapped on the host's atoms beside it."]}, "run_times": ["HSE06 single point, with a search for lower states, in our DFT code, 2 runs (60 atoms): 362 to 398 s each on 8 vCPUs (AMD EPYC, Intel Xeon).", "HSE06 relaxation, with a search for lower states, in our DFT code, 8 runs (60 atoms): 244 to 2,064 s each on 8 vCPUs (AMD EPYC, Intel Xeon).", "HSE06 band edges of the host in our DFT code (5 atoms): 12 s on 16 vCPUs (AMD EPYC).", "HSE06 relaxation of the host's own cell in our DFT code (5 atoms): 23 s on 8 vCPUs (AMD EPYC).", "HSE06 band edges of the host in our DFT code (5 atoms): 26 s on 8 vCPUs (AMD EPYC).", "DD-RSH-CAM single point, with a search for lower states, in our DFT code, 2 runs (60 atoms): 732 to 880 s each on 8 vCPUs (AMD EPYC, Intel Xeon).", "DD-RSH-CAM relaxation, with a search for lower states, in our DFT code, 8 runs (60 atoms): 547 to 3,195 s each on 8 vCPUs (AMD EPYC, Intel Xeon).", "DD-RSH-CAM band edges of the host in our DFT code (5 atoms): 14 s on 16 vCPUs (AMD EPYC).", "DD-RSH-CAM relaxation of the host's own cell in our DFT code (5 atoms): 40 s on 8 vCPUs (Intel Xeon).", "DD-RSH-CAM band edges of the host in our DFT code (5 atoms): 98 s on 8 vCPUs (Intel Xeon).", "HSE06 relaxation, with a search for lower states, in our DFT code, 2 runs (60 atoms): 17 to 22 s each on one H100.", "DD-RSH-CAM relaxation, with a search for lower states, in our DFT code, 2 runs (60 atoms): 26 to 36 s each on one H100.", "HSE06 single point of a reference in our DFT code, 2 runs (1 to 4 atoms): 11 to 67 s each on 8 vCPUs (AMD EPYC).", "r²SCAN single point, with a search for lower states, in our DFT code, 4 runs (60 atoms): 146 to 282 s each on 8 vCPUs (Intel Xeon).", "r²SCAN single point of a reference in our DFT code, 2 runs (1 to 4 atoms): 3 to 5 s each on 8 vCPUs (AMD EPYC).", "G₀W₀ of the host in our DFT code (5 atoms): 14 s on 16 vCPUs (AMD EPYC).", "G₀W₀ of a doped supercell in our DFT code, 2 runs (60 atoms): 89 to 252 s each on 16 vCPUs (Intel Xeon)."]}